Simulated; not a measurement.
{"material": "HfO2 with Co on 3.12% of the cation sites and compensating vacancies on 1.56% of the O sites, stress-free", "series": ["HfO2 with 1 X on cation sites and 1 anion vacancy, in a cell of 32 formula units, stress-free: the element X changes", "HfO2 with n Co on cation sites and n anion vacancies, in a cell of 32 formula units, stress-free: the number n changes", "Fluorite oxides with 1 Co on cation sites and 1 anion vacancy, in a cell of 32 formula units, stress-free: the host changes"], "method": "Plane-wave PAW DFT in our DFT code, with static nuclei, in a neutral periodic cell of 32 formula units, Hf31CoO63. Structures were searched with the learned potential PET-MAD, which also proposed the steps, and relaxed on r²SCAN+rVV10's forces at the k-point (¼, ¼, ¼). Values in r²SCAN, PBEsol and LDA are each relaxed again in that functional, on its own lattice, and HSE06's are single points on the r²SCAN+rVV10 structures. Energies, gaps and charges are taken on four k-points that include Γ, after a search for lower electronic states, which also tries spin in the main method, and in the others if the gap is narrow. A gap is between the last filled and the first empty level there, a defect's included. The smooth cutoff is centred at 570 eV, or 510 eV in HSE06. The cell's edges are free and its angles held, but for the monoclinic phase's own. The polar phase's long axis is a, its polar and spacer layers alternate along b, and its polar axis is c. Space groups are those of the pure oxides. Each phase was tested for a plateau by relaxing its atoms further, towards 0.001 eV/Å, and then its cell if they moved, and any fall of over 0.5 meV per formula unit was kept. The cations are in one fixed quasi-random arrangement. The moments of Co start high and parallel, and there is no Hubbard U. Coordinations are Hoppe's effective ones, with their weighted bond lengths. PET-MAD tried each compensating vacancy or guest anion on each site in turn, separately in each stress-free phase. The search for the tetragonal phase leans against forms in which Hf and Zr lose their eighth bond, and of two searches for a sevenfold phase, one that keeps it whole is preferred to one that half collapses. Two cells' levels are lined up by the mean electrostatic potential at their O atoms. There is no vibrational, surface or interface energy.", "known_errors": ["The checks against measurements give mean differences, for r²SCAN+rVV10 unless another method is named. Our marks were set beforehand. A value's is in brackets, and changes between compositions or stresses have to be within 50% of their size, with 80% going the right way.", "The polar phase's lattice constants, against measured ones of HfO2 with Ce, Y or Zr and of ZrO2: 0.6% off on 16 values (mark 1%). This met our marks.", "The HSE06 gap, against a film of Hf0.5Zr0.5O2: 6% too high on 1 value (mark 10%). This met our marks.", "The tetragonal phase's energy over the monoclinic's at 0 K, against the heats of that change in hot HfO2 and ZrO2: 28% too high on 2 values (mark 30%); the change is 98% off. This missed our marks.", "Whether the dopants with which one lab found a high remanent polarisation (Y, La, Sr, Ba, Nd, Sm and Er) favour polar over monoclinic HfO2, at 6.25%, more than those with a low one (Al, Ga, In, Mg, Co and Ni): 42 of 42 pairs go the right way. This met our marks. The order within either group wasn't tested.", "Which way HfO2's phases move with more Y, Sr, Ba, Mg or Ce, against experiment: 5 of 6 go the right way. This met our marks. The wrong one is Mg's.", "Other dopants weren't checked, nor the effects of vacancies or strain.", "VASP's r²SCAN+rVV10 differs by 6% on 23 energies (of 36 meV per formula unit on average).", "In undoped crystals, on 33 energies (of 47 meV per formula unit on average), the differences from the RPA are 6% for r²SCAN+rVV10, 33% for r²SCAN, 13% for PBEsol, 35% for LDA and 50% for HSE06.", "A doped cell's stress-free phases are searched twice, the second time harder. So a lower form may remain.", "Another quasi-random arrangement of the dopants changed 84 energies between phases by 24% on average, and 28 meV per formula unit at most."], "doubts": ["Some of these results are doubtful; see the notes after them."], "energy_over_the_polar_phase_meV_per_formula_unit": {"monoclinic (P2₁/c)": {"r²SCAN+rVV10": -46.5, "r²SCAN": -63.3, "PBEsol": -62.2, "LDA": -51.7, "HSE06": -71.2, "methods_agree_on_the_sign": "yes"}, "antipolar orthorhombic (Pbca)": {"r²SCAN+rVV10": -16.5, "r²SCAN": -12.9, "PBEsol": -13.5, "LDA": -15.4, "HSE06": -10.4, "methods_agree_on_the_sign": "yes"}, "tetragonal (P4₂/nmc)": {"r²SCAN+rVV10": 60.1, "PBEsol": 55.7, "LDA": 49.4, "HSE06": 55.8, "methods_agree_on_the_sign": "yes among these, but there is no value in r²SCAN"}, "non-polar orthorhombic (Pbcn)": {"r²SCAN+rVV10": 81.1, "r²SCAN": 37.2, "PBEsol": 75.2, "LDA": 132.4, "HSE06": 14.1, "methods_agree_on_the_sign": "yes"}}, "lowest_of_these": {"r²SCAN+rVV10": "monoclinic", "r²SCAN": "monoclinic", "PBEsol": "monoclinic", "LDA": "monoclinic", "HSE06": "monoclinic"}, "changes": {"from": "HfO2, stress-free", "the monoclinic (P2₁/c) phase's energy over the polar phase's, in meV per formula unit": {"r²SCAN+rVV10": -2.3, "r²SCAN": -1.6, "PBEsol": -1.4, "LDA": -2.1, "HSE06": -1.9, "methods_agree_on_the_sign": "too close to tell"}, "the antipolar orthorhombic (Pbca) phase's energy over the polar phase's, in meV per formula unit": {"r²SCAN+rVV10": 3.3, "r²SCAN": 3.1, "PBEsol": 3.2, "LDA": 3.2, "HSE06": 3.0, "methods_agree_on_the_sign": "yes"}, "the tetragonal (P4₂/nmc) phase's energy over the polar phase's, in meV per formula unit": {"r²SCAN+rVV10": -21.2, "PBEsol": -19.6, "LDA": -18.9, "HSE06": -21.4, "methods_agree_on_the_sign": "yes among these, but there is no value in r²SCAN"}, "the non-polar orthorhombic (Pbcn) phase's energy over the polar phase's, in meV per formula unit": {"r²SCAN+rVV10": 15.2, "r²SCAN": 16.8, "PBEsol": 12.6, "LDA": 9.4, "HSE06": 18.2, "methods_agree_on_the_sign": "yes"}, "the polar phase's gap, in eV": {"r²SCAN+rVV10": -2.84, "r²SCAN": -2.78, "PBEsol": -3.59, "LDA": -3.96, "HSE06": -1.76, "methods_agree_on_the_sign": "yes"}, "the polar phase's last filled and first empty levels, in eV": {"HSE06": [0.76, -1.01]}}, "phases": {"polar orthorhombic (Pca2₁)": {"search": "PET-MAD relaxed 91 starts, of which 91 kept this phase, and r²SCAN+rVV10 refined 8.", "r²SCAN+rVV10": {"a_b_c_A": [5.223, 5.014, 5.053], "volume_per_cation_site_A3": 33.09, "by_element": {"Co": {"coordination": 5.6, "bond_A": 2.114, "bader_charge_e": 1.36}, "Hf": {"coordination": 6.7, "bond_A": 2.128, "bader_charge_e": 2.73}, "O": {"coordination": 3.4, "bond_A": 2.127, "bader_charge_e": -1.36}}, "mean_anion_shifts_from_fluorite_A": {"tetragonal_along_a": 0.342, "polar_along_c": 0.275, "antipolar_along_c": 0.277}, "moment_muB": 3.0, "rms_shift_from_the_pure_phase_A": 0.08}, "r²SCAN": {"a_b_c_A": [5.239, 5.027, 5.069]}, "PBEsol": {"a_b_c_A": [5.221, 5.014, 5.051]}, "LDA": {"a_b_c_A": [5.174, 4.973, 5.006]}, "gap_eV": {"r²SCAN+rVV10": 2.14, "r²SCAN": 2.2, "PBEsol": 0.79, "LDA": 0.41, "HSE06": 4.38}, "lowest_sites_found": [{"what": "anion vacancy", "bonded_sites": ["Co", "Hf", "Hf"], "nearest_dopant_A": 2.0}]}, "monoclinic (P2₁/c)": {"search": "PET-MAD relaxed 91 starts, of which 91 kept this phase, and r²SCAN+rVV10 refined 6.", "r²SCAN+rVV10": {"a_b_c_A": [5.265, 5.096, 5.171], "angles_deg": [90.0, 90.0, 99.4], "volume_per_cation_site_A3": 34.21, "by_element": {"Co": {"coordination": 5.7, "bond_A": 2.118, "bader_charge_e": 1.36}, "Hf": {"coordination": 6.7, "bond_A": 2.122, "bader_charge_e": 2.72}, "O": {"coordination": 3.4, "bond_A": 2.123, "bader_charge_e": -1.36}}, "moment_muB": 3.0}, "r²SCAN": {"a_b_c_A": [5.294, 5.118, 5.171], "angles_deg": [90.0, 90.0, 99.6]}, "PBEsol": {"a_b_c_A": [5.273, 5.101, 5.165], "angles_deg": [90.0, 90.0, 99.8]}, "LDA": {"a_b_c_A": [5.219, 5.053, 5.129], "angles_deg": [90.0, 90.0, 99.8]}, "gap_eV": {"r²SCAN+rVV10": 2.23, "r²SCAN": 2.28, "PBEsol": 0.92, "LDA": 0.55, "HSE06": 4.53}, "last_filled_and_first_empty_levels'_shifts_from_the_polar_phase_eV": {"HSE06": [0.02, 0.18]}, "lowest_sites_found": [{"what": "anion vacancy", "bonded_sites": ["Co", "Hf", "Hf"], "nearest_dopant_A": 2.1}]}, "antipolar orthorhombic (Pbca)": {"search": "PET-MAD relaxed 91 starts, of which 91 kept this phase, and r²SCAN+rVV10 refined 12.", "r²SCAN+rVV10": {"a_b_c_A": [5.213, 4.988, 5.057], "volume_per_cation_site_A3": 32.87, "by_element": {"Co": {"coordination": 5.9, "bond_A": 2.137, "bader_charge_e": 1.36}, "Hf": {"coordination": 6.8, "bond_A": 2.13, "bader_charge_e": 2.73}, "O": {"coordination": 3.5, "bond_A": 2.128, "bader_charge_e": -1.36}}, "moment_muB": 3.0}, "r²SCAN": {"a_b_c_A": [5.223, 5.003, 5.072]}, "PBEsol": {"a_b_c_A": [5.212, 4.987, 5.054]}, "LDA": {"a_b_c_A": [5.17, 4.944, 5.008]}, "gap_eV": {"r²SCAN+rVV10": 2.13, "r²SCAN": 2.2, "PBEsol": 0.87, "LDA": 0.49, "HSE06": 4.41}, "last_filled_and_first_empty_levels'_shifts_from_the_polar_phase_eV": {"HSE06": [-0.05, -0.01]}, "lowest_sites_found": [{"what": "anion vacancy", "bonded_sites": ["Co", "Hf", "Hf"], "nearest_dopant_A": 2.0}]}, "tetragonal (P4₂/nmc)": {"search": "PET-MAD relaxed 91 starts, of which 91 kept this phase, and r²SCAN+rVV10 refined 8.", "r²SCAN+rVV10": {"a_b_c_A": [5.164, 5.053, 5.053], "volume_per_cation_site_A3": 32.97, "by_element": {"Co": {"coordination": 4.2, "bond_A": 2.043, "bader_charge_e": 1.36}, "Hf": {"coordination": 6.6, "bond_A": 2.132, "bader_charge_e": 2.74}, "O": {"coordination": 3.3, "bond_A": 2.131, "bader_charge_e": -1.37}}, "moment_muB": 3.0, "rms_shift_from_the_pure_phase_A": 0.18, "share_of_Hf_and_Zr_with_eight_bonds_of_those_that_vacancies_allow": 0.81}, "PBEsol": {"a_b_c_A": [5.16, 5.053, 5.053]}, "LDA": {"a_b_c_A": [5.091, 5.004, 5.004]}, "gap_eV": {"r²SCAN+rVV10": 2.42, "PBEsol": 1.14, "LDA": 0.77, "HSE06": 4.8}, "last_filled_and_first_empty_levels'_shifts_from_the_polar_phase_eV": {"HSE06": [0.0, 0.43]}, "lowest_sites_found": [{"what": "anion vacancy", "bonded_sites": ["Co", "Hf", "Hf", "Hf"], "nearest_dopant_A": 2.1}]}, "non-polar orthorhombic (Pbcn)": {"search": "PET-MAD relaxed 91 starts, of which 91 kept this phase, and r²SCAN+rVV10 refined 6.", "r²SCAN+rVV10": {"a_b_c_A": [5.699, 4.904, 5.203], "volume_per_cation_site_A3": 36.35, "by_element": {"Co": {"coordination": 4.9, "bond_A": 2.041, "bader_charge_e": 1.36}, "Hf": {"coordination": 5.8, "bond_A": 2.077, "bader_charge_e": 2.73}, "O": {"coordination": 2.9, "bond_A": 2.077, "bader_charge_e": -1.37}}, "moment_muB": 3.0}, "r²SCAN": {"a_b_c_A": [5.733, 4.903, 5.224]}, "PBEsol": {"a_b_c_A": [5.705, 4.905, 5.199]}, "LDA": {"a_b_c_A": [5.614, 4.891, 5.139]}, "gap_eV": {"r²SCAN+rVV10": 1.92, "r²SCAN": 1.95, "PBEsol": 0.53, "LDA": 0.15, "HSE06": 4.07}, "last_filled_and_first_empty_levels'_shifts_from_the_polar_phase_eV": {"HSE06": [0.26, -0.04]}, "lowest_sites_found": [{"what": "anion vacancy", "bonded_sites": ["Co", "Hf", "Hf"], "nearest_dopant_A": 2.0}]}}, "r²SCAN+rVV10_structure_of_the_polar_phase": {"cell_A": [[10.446, 0.0, 0.0], [0.0, 10.029, 0.0], [0.0, 0.0, 10.107]], "fractional_positions": {"Co": "0.0286 0.0254 0.0137", "Hf": "0.0171 0.0088 0.4973; 0.9850 0.2391 0.2464; 0.9849 0.2388 0.7512; 0.0160 0.5122 0.0018; 0.0175 0.5044 0.4961; 0.9848 0.7435 0.2508; 0.9897 0.7338 0.7334; 0.2315 0.0100 0.2486; 0.2279 0.0089 0.7545; 0.2653 0.2407 0.9983; 0.2667 0.2393 0.4999; 0.2336 0.5096 0.2483; 0.2340 0.5064 0.7511; 0.2630 0.7468 0.9986; 0.2676 0.7427 0.4996; 0.5175 0.0106 0.9988; 0.5176 0.0096 0.4995; 0.4832 0.2406 0.2500; 0.4838 0.2390 0.7482; 0.5109 0.5055 0.0014; 0.5166 0.5082 0.5016; 0.4814 0.7418 0.2513; 0.4821 0.7424 0.7499; 0.7371 0.0115 0.2456; 0.7375 0.0103 0.7482; 0.7699 0.2389 0.9982; 0.7677 0.2406 0.4993; 0.7342 0.5046 0.2527; 0.7338 0.5078 0.7543; 0.7489 0.7370 0.0111; 0.7647 0.7413 0.5003", "O": "0.1361 0.1535 0.1298; 0.1179 0.1463 0.3763; 0.1324 0.1429 0.6246; 0.1241 0.1554 0.8736; 0.0644 0.4147 0.1809; 0.1853 0.4097 0.4294; 0.0671 0.4100 0.6793; 0.1852 0.4160 0.9347; 0.1313 0.6493 0.1235; 0.1178 0.6449 0.3741; 0.1341 0.6427 0.6217; 0.1116 0.6472 0.8720; 0.0666 0.9127 0.1902; 0.1859 0.9116 0.4322; 0.0648 0.9088 0.6777; 0.1675 0.9065 0.9274; 0.3843 0.1048 0.1232; 0.3680 0.1046 0.3743; 0.3831 0.1042 0.6243; 0.3687 0.1023 0.8746; 0.3178 0.3412 0.1809; 0.4353 0.3382 0.4330; 0.3169 0.3390 0.6812; 0.4340 0.3381 0.9284; 0.3809 0.6062 0.1254; 0.3671 0.6048 0.3755; 0.3835 0.6048 0.6256; 0.3630 0.6075 0.8757; 0.3173 0.8416 0.1791; 0.4348 0.8397 0.4309; 0.3148 0.8392 0.6824; 0.4331 0.8421 0.9303; 0.6332 0.1454 0.1233; 0.6190 0.1445 0.3731; 0.6332 0.1456 0.6236; 0.6181 0.1446 0.8739; 0.5655 0.4095 0.1820; 0.6840 0.4100 0.4319; 0.5679 0.4115 0.6839; 0.6858 0.4150 0.9345; 0.6275 0.6410 0.1301; 0.6163 0.6452 0.3775; 0.6349 0.6447 0.6288; 0.6103 0.6437 0.8792; 0.5710 0.9061 0.1752; 0.6854 0.9100 0.4280; 0.5680 0.9100 0.6799; 0.6944 0.9099 0.9295; 0.8831 0.1075 0.1225; 0.8688 0.1037 0.3731; 0.8836 0.1052 0.6221; 0.8673 0.1086 0.8709; 0.8170 0.3393 0.1801; 0.9336 0.3382 0.4285; 0.8155 0.3404 0.6798; 0.9304 0.3503 0.9243; 0.8787 0.6052 0.1244; 0.8662 0.6050 0.3754; 0.8839 0.6001 0.6242; 0.8671 0.6401 0.8775; 0.8201 0.8413 0.1736; 0.9345 0.8365 0.4337; 0.8209 0.8397 0.6829"}}, "notes_on_the_results": {"doubts": ["In r²SCAN, the tetragonal phase relaxed to a structure nearer to the polar phase. It ended 0.08 Å rms from the pure polar phase, with 0 atoms over 0.7 Å from its sites, and 5% of the way to the antipolar phase."]}, "run_times": ["one phase's search with PET-MAD, and its r²SCAN+rVV10 relaxations in our DFT code, 10 runs (95 atoms): 1,133 to 2,701 s each on 8 vCPUs (AMD EPYC, Intel Xeon).", "tighter r²SCAN+rVV10 relaxations of the phases in our DFT code, 5 runs (95 atoms): 214 to 489 s each on 8 vCPUs (Intel Xeon).", "r²SCAN+rVV10 single points in our DFT code, with a search for lower electronic states and Bader charges (95 atoms): 2,371 s on 16 vCPUs (Intel Xeon 6975P-C).", "the phases, bands and saddle relaxed again in r²SCAN, in our DFT code, with steps from PET-MAD (95 atoms): 10,469 s on 8 vCPUs (Intel Xeon).", "tighter r²SCAN relaxations of the phases in our DFT code (95 atoms): 3,078 s on 8 vCPUs (Intel Xeon).", "r²SCAN single points in our DFT code, with a search for lower electronic states (95 atoms): 1,822 s on 16 vCPUs (Intel Xeon).", "the phases, bands and saddle relaxed again in PBEsol, in our DFT code, with steps from PET-MAD (95 atoms): 5,110 s on 8 vCPUs (Intel Xeon).", "tighter PBEsol relaxations of the phases in our DFT code (95 atoms): 1,397 s on 8 vCPUs (Intel Xeon).", "PBEsol single points in our DFT code, with a search for lower electronic states (95 atoms): 1,733 s on 16 vCPUs (Intel Xeon Platinum 8488C).", "the phases, bands and saddle relaxed again in LDA, in our DFT code, with steps from PET-MAD (95 atoms): 9,887 s on 8 vCPUs (Intel Xeon).", "tighter LDA relaxations of the phases in our DFT code (95 atoms): 678 s on 8 vCPUs (AMD EPYC).", "LDA single points in our DFT code, with a search for lower electronic states (95 atoms): 731 s on 16 vCPUs (AMD EPYC).", "HSE06 single points in our DFT code, with a search for lower electronic states, 2 runs (95 atoms): 296 to 381 s each on one H100.", "r²SCAN+rVV10 single points in our DFT code, with a search for lower electronic states (95 atoms): 365 s on 16 vCPUs (Intel Xeon)."]}